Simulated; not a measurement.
{"formula": "CdSiAs2", "space_group": "I-42d", "property": "the gap and the moments in HISS, a hybrid with two range separations", "method": {"name": "a middle-range hybrid, starting from the crystal as relaxed in r²SCAN", "program": "dft", "run_in": "HISS", "in_general": "HISS has exact exchange only at middle range (Lucero et al., 2012). Spin–orbit coupling and zero-point motion are left out. Allowing for those, in our tests it usually beat HSE06 in main-group semiconductors above 1.5 eV (tetrahedral ones mostly within 0.3), copper and silver halides, and wide-gap ionic crystals, though there it stays too narrow. Narrower gaps were too wide, and transition-metal oxides' by up to 3 eV. The DFT code gives the levels and the moments, and our own scripts find the band edges among them.", "caveats": ["The authors of HISS fitted its three parameters partly to the band gaps of a small set of solids, and this crystal may have been among them."]}, "notes": ["The DFT code calculated the crystal as relaxed in r²SCAN, with no atom moved, in HISS, which has exact exchange only at middle range, on PBE: at most 36%, where two electrons are 0.8 Å apart, and none where they meet or are far apart."], "values": {"band_gap_by_HISS_in_eV": 1.82, "excess_of_the_least_direct_gap_over_the_band_gap_by_HISS_in_eV": 0}, "structure": {"cell": {"a": 5.918, "c": 10.937}, "sites": [["Cd", "4a", 0, 0, 0], ["Si", "4b", 0, 0, 0.5], ["As", "8d", 0.2905, 0.25, 0.125]], "relaxed_in": "r²SCAN", "starting_structure": "a calculated one from the Materials Project"}, "notes_on_the_results": {"notes": ["Band gap (HISS): 1.82 eV, direct, at Γ. r²SCAN's own gap is 1.09 eV, and direct."]}, "run_times": {"this_calculation": ["HISS single point with band energies (8 atoms, 75 k-points, bands at 4 k-points): 45 s on 16 vCPUs (AMD EPYC)."]}}